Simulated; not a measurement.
{"formula": "Ni5CuSb2", "space_group": "I4/mmm", "property": "Bader charges", "method": {"name": "r²SCAN, with Bader's analysis of the density", "program": "our DFT code", "known_error": "In our tests on over 100 crystals, our DFT code's and VASP's mean charges of an element differed by 0.01 e in the median, and by about 0.3 e at most, in perchlorates, where our DFT code's match a calculation with all the electrons."}, "notes": ["A Bader charge is not an oxidation state: in a salt it's usually smaller, and in an alloy it also counts how the atoms share the space.", "Our own script averages the atoms' charges, and gives any maximum of the density on a bond between two like atoms of a non-metal or metalloid to those atoms.", "Electrons between the atoms, as in an electride, count as an atom's unless the density has a maximum there.", "The values leave out spin–orbit coupling."], "caution": "The crystal's structure or ground state is in some doubt; see the notes after the results.", "values": {"mean_charges_e": {"Ni": -0.1, "Cu": 0.03, "Sb": 0.22}, "mean_basin_volumes_Å3": {"Ni": 11.6, "Cu": 11.2, "Sb": 16.8}}, "structure": {"cell": {"a": 5.304, "c": 7.307}, "sites": [["Ni", "2a", 0, 0, 0], ["Ni", "8f", 0.25, 0.25, 0.25], ["Cu", "2b", 0, 0, 0.5], ["Sb", "4c", 0, 0.5, 0]], "relaxed_in": "r²SCAN", "starting_structure": "a calculated one from the Alexandria database"}, "ground_state": {"method": "r²SCAN", "program": "our DFT code", "energy_above_hull_meV_per_atom": 81, "magnetic_order": "ferromagnetic"}, "notes_on_the_results": {"notes": ["The remaining notes are on the crystal's structure and ground state.", "DFT often gives a metal weak moments that the real one lacks, so this one's may not be real."]}, "run_times": {"this_property": ["Our DFT code, r²SCAN single point with Bader charges (8 atoms, 10×10×10 k-mesh, spin-polarised): 75 s on 4 vCPUs (Intel Xeon)."]}}